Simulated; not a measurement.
{"formula": "Gd2Ni2O5", "space_group": "P4/mmm", "property": "electronic permittivity and Born charges", "method": {"name": "HSE06 perturbation theory, with the ions held, on the structure from r²SCAN+U (U = 2.4 eV on Ni), in its magnetic order and averaged over that order's domains", "program": "dft", "known_error": "In our tests of HSE06 on 15 magnetic insulators, beside four in which it gave no value or didn't finish, the electronic permittivity was typically 6% from the measured one, and no crystal's mean error was much over 10%, except in two compounds of Eu, whose values were 20 and 51% too high."}, "notes": ["The indices and the reflectance, at normal incidence, hold well below the gap and above the vibrations, and the polarisability is by Clausius and Mossotti's relation. A single permittivity is a mean over directions, and the single index and the reflectance follow from the mean electronic permittivity. The principal indices are listed lowest first, and the birefringence is their spread.", "Tensors have x along a and y in the plane of a and b, and a Born tensor is that of the atom at its site's listed position, with a row for each direction of the field. An element's sites are numbered in the structure's order.", "The remaining notes are on the crystal's structure and ground state.", "In our tests on oxides, the gap in r²SCAN with a U missed measured ones by 0.5 eV on average, and was about as often too wide as too narrow.", "r²SCAN+U can choose the wrong magnetic order, or give one to a crystal that really has none."], "caution": "Some of these results are doubtful; see the notes after them.", "structure": {"cell": {"a": 3.879, "c": 6.903}, "sites": [["Gd", "1a", 0, 0, 0], ["Gd", "1b", 0, 0, 0.5], ["Ni", "2h", 0.5, 0.5, 0.2757], ["O", "1c", 0.5, 0.5, 0], ["O", "4i", 0, 0.5, 0.2858]], "relaxed_in": "r²SCAN+U (U = 2.4 eV on Ni)", "starting_structure": "a calculated one from the Open Quantum Materials Database"}, "values": {"electronic_permittivity": 5.55, "refractive_index": 2.36, "principal_refractive_indices": [2.321, 2.321, 2.425], "birefringence": 0.104, "reflectance_below_the_gap": 0.163, "electronic_polarisability_Å3_per_formula_unit": 14.9, "electronic_permittivity_tensor": [[5.39, 0, 0], [0, 5.39, 0], [0, 0, 5.88]], "born_charges_e": [{"site": "Gd1", "mean": 4.42, "tensor": [[4.42, 0, 0], [0, 4.42, 0], [0, 0, 4.41]]}, {"site": "Gd2", "mean": 4.27, "tensor": [[4.28, 0, 0], [0, 4.28, 0], [0, 0, 4.27]]}, {"site": "Ni", "mean": 1.86, "tensor": [[2.18, 0, 0], [0, 2.18, 0], [0, 0, 1.23]]}, {"site": "O1", "mean": -2.59, "tensor": [[-2.51, 0, 0], [0, -2.51, 0], [0, 0, -2.76]]}, {"site": "O2", "mean": -2.46, "tensor": [[-2.75, 0, 0], [0, -2.53, 0], [0, 0, -2.09]]}]}, "ground_state": {"method": "r²SCAN+U", "program": "dft", "energy_above_hull_meV_per_atom": 276, "magnetic_order": "antiferromagnetic"}, "notes_on_the_results": {"notes": ["Where the gap without exact exchange is narrow or closed, as it is here, HSE06's electronic permittivity can be far off.", "The structure's stability wasn't tested in HSE06. In r²SCAN+U a vibration at Γ is imaginary, at 156i cm⁻¹."]}, "run_times": {"this_property": ["HSE06 single point (18 atoms, 36 k-points, spin-polarised): 54 s on 16 vCPUs (AMD EPYC).", "HSE06 DFPT permittivity and Born charges with their ground state (18 atoms, 36 k-points, spin-polarised): 20 min on 32 vCPUs (AMD EPYC).", "Together these used 11 vCPU-hours."]}}